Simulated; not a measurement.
{"formula": "Dy4BIBr4", "space_group": "C2/m", "property": "optical response and colour of a metal", "method": {"name": "r²SCAN+rVV10", "program": "our DFT code", "known_error": "In our tests on 21 metals, its reflectance near 633 nm missed the measured one by 4 percentage points in the median, but by 19 to 28 in copper, TiN and AuAl₂, and in an earlier test by 38 in VN."}, "notes": ["The spectrum is that of independent particles, without local fields or spin–orbit coupling. The free electrons' damping isn't calculated, but taken as 0.1 eV. The transitions between bands are smeared by 0.1 eV, and their lifetimes, which would smooth peaks and dips, are left out.", "A reflectance is a flat surface's at normal incidence, and the colour is that of its mirror reflection in daylight. They and ε are means over polarisations. The film is free-standing and has that mean ε, and the sunlight is AM1.5G. The sphere is far smaller than the wavelength, and a value for a range is a mean over photon energy.", "The 4f electrons of Dy are held in the core, so every transition from or to them is missing.", "The lowest plasmon is taken as the first energy at which ε₁ rises through zero with an ε₂ under 2, or under 5 if that zero is sharp. The strongest peak of energy loss can lie far higher.", "The remaining notes are on the crystal's structure and ground state.", "Dy is calculated as trivalent, with its 4f electrons held in the core, so their moment and levels are left out. Its PAW file is pslibrary's, regenerated with an added f projector that was set by agreement with VASP.", "The ground state's values with spin–orbit coupling are our DFT code's without it, plus the changes that VASP finds in r²SCAN, since our DFT code can't add it with our PAW files that hold 4f electrons in the core."], "structure": {"cell": {"a": 17.484, "b": 3.92, "c": 8.379, "beta": 104.39}, "sites": [["Dy", "4i", 0.1464, 0, 0.0753], ["Dy", "4i", 0.5018, 0, 0.2007], ["B", "2a", 0, 0, 0], ["I", "2c", 0, 0, 0.5], ["Br", "4i", 0.3288, 0, 0.1636], ["Br", "4i", 0.3276, 0, 0.6683]], "relaxed_in": "r²SCAN+rVV10", "starting_structure": "a calculated one from the Open Quantum Materials Database"}, "values": {"unscreened_plasma_energy_of_free_electrons_eV": 2.14, "least_unscreened_plasma_energy_over_polarisations_eV": 0.85, "polarisation_of_plasmon_and_onset": "in the direction in which the crystal conducts best", "lowest_plasmon_eV": 1.31, "interband_onset_eV": null, "width_of_clear_window_above_plasmon_eV": 0.01, "reflectance_percent": {"450 nm": 20, "550 nm": 25, "633 nm": 22, "650 nm": 22}, "permittivity_at_633_nm": {"ε1": 6.5, "ε2": 3.7}, "interband_ε2": {"0.5 eV": 7.8, "0.75 eV": 1.8, "1 eV": 0.34, "1.25 eV": 1.1, "1.5 eV": 2.4, "2 eV": 3.9, "3 eV": 3.8, "5 eV": 3.6}, "colour_CIELAB": {"L*": 56, "a*": -3, "b*": 6, "C*": 7}, "sunlight_absorbed_by_an_opaque_piece_percent": 73, "daylight_through_a_10_nm_film_percent": 62, "width_of_hyperbolic_range_eV": 0.61, "absorption_of_a_small_sphere_in_water_um2_per_um3": {"400 to 700 nm": 12, "700 to 1350 nm": 9.2}, "mean_interband_ε2_from_800_to_2500_nm": 2.1}, "ground_state": {"method": "r²SCAN+rVV10", "program": "our DFT code", "energy_above_hull_meV_per_atom": 2, "magnetic_order_without_4f_moments": "none"}, "notes_on_the_results": {"notes": ["The free electrons' plasma energy is 2.14 eV (3.4 along b, 1.2 at 29° from c and 0.9 at 44° from a). The plasmon is given for light polarised in the direction in which the crystal conducts best. With the transitions between bands, the lowest plasmon lies at 1.31 eV, where that polarisation's ε₁ rises through zero and ε₂, with the free electrons' part, is 1.5.", "Up to 8 eV, the mean ε₂ of the transitions between bands has local peaks of 7.9 at 0.5 eV, 5.1 at 2.2 eV, 3.9 at 4.0 eV and 6.4 at 7.3 eV. For light polarised in the direction in which the crystal conducts best, the ε₂ of the transitions between bands is already over 1 at 0.3 eV, the lowest energy that is looked at, so no onset is given. But it falls under 1 higher up. Counting only energies below 5 eV, it stays there longest from 0.71 eV, and that stretch ends at 1.31 eV. It stays under 1 from the plasmon up to 1.31 eV, which is a clear window of 0.01 eV, less than the transitions are smeared by.", "At 633 nm, by axis, ε is 2.9 + 1.8i along b, 7.4 + 4.6i at 8° from c and 9.1 + 4.7i nearly perpendicular to the bc plane. Depending on the polarisation, the reflectance runs from 11 to 29%, a contrast of 18 points.", "Between 0.5 and 5 eV, a small sphere of it in water absorbs with its most prominent peak at 1.08 eV, where its cross-section for each volume is 36 μm² per μm³ and ε is −3.5 + 1.1i for the polarisation that absorbs most. The sphere's plasmon needs ε₁ near −3.5 and a small ε₂.", "From 0.59 eV to 1.20 eV the crystal is hyperbolic: ε₁ is negative for one polarisation and positive for another, and in both larger in size than ε₂. The loss matters least at 0.87 eV, where ε is −9.6 + 1.8i along b and 5.2 + 0.41i at 27° from c. Its lower end is set by the positive ε₁, and just beyond it ε is 2.8 + 2.8i perpendicular to the ab plane. Its upper end is set by the negative ε₁, and just beyond it ε is −1.1 + 1.2i along b.", "The remaining notes are on the crystal's structure and ground state.", "Dy is really divalent in salts such as its diiodide, but is held trivalent here. This crystal's salt-forming anions can't take three electrons from each Dy, so it may really hold Dy²⁺, with another gap, volume and energy, or lie above a mixture that does."]}, "run_times": {"this_property": ["Our DFT code, r²SCAN+rVV10 single point with independent-particle optics (10 atoms, 240 k-points, 120-point k-mesh for the optics, 143 bands, k·p interpolation between the k-points): 52 s on 16 vCPUs (Intel Xeon)."]}}